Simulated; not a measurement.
{"formula": "MgPtAg", "space_group": "C2/m", "property": "electric field gradients and quadrupole couplings", "method": {"name": "r²SCAN", "program": "dft", "known_error": "These runs use's own PAW data, which differ from the ground state's."}, "notes": ["The gradients are for atoms at rest. Vzz is the tensor's principal value of largest size. A coupling is the size of eQVzz/h, for the isotope's tabulated quadrupole moment Q (Stone, IAEA, INDC(NDS)-0833, 2021).", "Spin–orbit coupling is left out, which can move the gradients at and beside Pt. In our tests it moved some heavy elements' by next to nothing, and Bi's in Bi₂Se₃ by over half.", "We haven't compared a gradient at Pt with measurement, so the known error doesn't cover it."], "caution": "Some of these results are doubtful; see the notes after them.", "structure": {"cell": {"a": 14.449, "b": 2.953, "c": 4.687, "beta": 101.93}, "sites": [["Mg", "4i", 0.0773, 0, 0.2915], ["Pt", "4i", 0.4186, 0, 0.205], ["Ag", "4i", 0.249, 0, 0.7501]], "relaxed_in": "r²SCAN", "starting_structure": "a calculated one from the Alexandria database"}, "values": {"sites": {"Mg": {"Vzz_1e21_V_per_m2": -0.62, "asymmetry": 0.37, "isotope": "25Mg", "quadrupole_coupling_size_MHz": 2.96, "highest_NQR_line_MHz": 0.867}, "Pt": {"Vzz_1e21_V_per_m2": -13.8, "asymmetry": 0.8, "Vzz_axis": "along b (towards a neighbouring Pt)"}, "Ag": {"Vzz_1e21_V_per_m2": -1.98, "asymmetry": 0.08}}}, "ground_state": {"method": "r²SCAN", "program": "dft", "energy_above_hull_meV_per_atom": 106, "magnetic_order": "none"}, "notes_on_the_results": {"notes": ["By Löwdin's projections in the DFT code, Pt's d orbitals hold 9.42 electrons, and dxy + dx²−y² − (dxz + dyz)/2 − dz² is +0.07, with z along the axis of Vzz. These counts move charge from anions to cations, so they compare only between sites with like neighbours, and to about 0.03 electron. A positive imbalance makes Vzz more positive, but uneven p orbitals, which aren't counted, often outweigh it.", "The gradient at Pt is what is left of large parts that cancel.", "At Mg and Ag, a coarser mesh of k-points may change the gradient by up to a quarter, or by 0.04 × 10²¹ V/m² where it is small."]}, "run_times": {"this_property": ["r²SCAN single point with electric field gradients (6 atoms, 4,500 k-points): 37 s on 16 vCPUs (Intel Xeon).", "r²SCAN single point with electric field gradients on a coarser k-mesh as a check (6 atoms, 2,058 k-points): 87 s on 4 vCPUs (Intel Xeon).", "r²SCAN single point (6 atoms, 972 k-points): 33 s on 4 vCPUs (AMD EPYC).", "Together these used 18 vCPU-minutes."]}}